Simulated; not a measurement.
{"material": "amorphous Si₀.₈B₀.₂O₁.₉ on 4H-SiC", "family": "amorphous insulators on GaN and silicon carbide", "design": {"channel": "4H-SiC", "host": "Si", "guest": "B", "share": 0.2, "nitrogen": 0}, "what": "one periodic stack of amorphous Si₀.₈B₀.₂O₁.₉ and 4H-SiC(0001), with two interfaces", "formula": "B8C120H24O88Si152", "method": "Quenched from the melt with the learned potential PET-MAD, and partly relaxed in r²SCAN with the channel's inner planes held. The barriers use this stack's line-up, HSE06 edges for the channel, and dielectric-dependent PBE0 edges for the vibrating glass. The channel is two mirrored halves, whose backs are capped with hydrogen and face each other across a gap.", "check_against_measurements": {"summary": "Barriers for holes were compared with 18 photoemission values from three groups, mostly of simple oxides on GaN. A change of insulator within one group's values was 0.63 eV off, against 1.03 eV for predicting no change, but among the metal oxides alone it was hardly better than predicting no change. Barriers for electrons failed the same check (1.6 eV off, no better than no change), and oxynitrides, the interface's own dipole and the other properties are unchecked.", "properties": {"barrier for holes": {"bar": "missed, with an error in a change of 0.63 eV, where 0.5 was allowed and predicting no change gives 1.03", "least_change_taken_as_resolved": "0.65 eV"}}, "failed": {"barrier for electrons": "an error in a change of 1.63 eV, against a bar of 0.50 and 1.60 for predicting no change"}}, "known_limit": "Against 12 measured cases on GaN and SiC, ten of this method's conduction edges were within about 0.8 eV, as often high as low. MgO's was about 3 eV too low, and that of an oxide of Al and Ti 1.5 eV too high. So a change in the barrier for electrons between insulators was no better than predicting none.", "caveats": ["By our own rule, a cell is partly crystallised if its cations' strongest Bragg peak is over half a perfect crystal's. Glassy ones have 0.15 to 0.4 of it, and some lie between.", "The hybrid's gaps of these glasses can miss those of real films by about 2 eV either way. Silica's is 9.9 eV against a measured 8.9 (Afanas'ev and Stesmans, 2000), and MgO's barriers on GaN are 2.3 eV for holes and 0.1 for electrons, against a measured 1.2 and 2.8 (Supardan and colleagues, 2019)."], "against_photoemission": "This very pair wasn't compared. In the check's SiO₂ on 4H-SiC, the insulator's conduction edge over the channel's valence edge is 0.13 eV above one group's measured value, and the barrier for holes is 0.88 eV above one group's measured value. This design may miss by another amount.", "quench_ps": 13.8, "partly_crystallised": false, "strongest_bragg_peak_of_the_cations": 0.174, "barriers_ev": {"electrons": 3.198, "holes": 3.781}, "r2scan_gap_at_one_k_point_ev": 3.061, "largest_force_left_ev_angstrom": 0.041, "structure_from_learned_potential": {"lattice_angstrom": [[9.228, 5.328, 0.0], [-9.228, 5.328, 0.0], [0.0, 0.0, 46.237]], "sites_fractional": [["Si", 0.9947, 0.5016, 0.5934], ["Si", 0.1705, 0.8377, 0.5927], ["Si", 0.0058, 0.0082, 0.5934], ["Si", 0.1685, 0.3341, 0.5919], ["Si", 0.3343, 0.6661, 0.5956], ["Si", 0.3376, 0.1664, 0.5919], ["Si", 0.507, 0.5096, 0.5934], ["Si", 0.669, 0.8385, 0.5904], ["Si", 0.5006, 0.0028, 0.5916], ["Si", 0.6707, 0.342, 0.5937], ["Si", 0.8319, 0.6752, 0.593], ["Si", 0.8323, 0.1685, 0.5913], ["C", 0.1674, 0.667, 0.5812], ["C", 0.3346, 0.0009, 0.5773], ["C", 0.1713, 0.1694, 0.5786], ["C", 0.336, 0.5031, 0.5803], ["C", 0.4983, 0.8338, 0.5796], ["C", 0.5024, 0.3386, 0.5805], ["C", 0.6682, 0.6715, 0.5773], ["C", 0.8376, 0.0043, 0.5786], ["C", 0.6667, 0.172, 0.5791], ["C", 0.8334, 0.5074, 0.579], ["C", 0.0025, 0.8383, 0.5805], ["C", 0.001, 0.337, 0.5794], ["Si", 0.1671, 0.6666, 0.5391], ["Si", 0.3333, 0.9999, 0.5375], ["Si", 0.1674, 0.1668, 0.538], ["Si", 0.3341, 0.501, 0.5388], ["Si", 0.4987, 0.8326, 0.5384], ["Si", 0.5006, 0.3345, 0.5388], ["Si", 0.6669, 0.6669, 0.5376], ["Si", 0.8345, 0.0007, 0.5379], ["Si", 0.6664, 0.1679, 0.5382], ["Si", 0.8331, 0.5014, 0.5384], ["Si", 0.0003, 0.8342, 0.5387], ["Si", 0.0001, 0.3342, 0.5383], ["C", 0.1667, 0.5, 0.5247], ["C", 0.3333, 0.8333, 0.5247], ["C", 0.1667, 1.0, 0.5247], ["C", 0.3333, 0.3333, 0.5247], ["C", 0.5, 0.6667, 0.5247], ["C", 0.5, 0.1667, 0.5247], ["C", 0.6667, 0.5, 0.5247], ["C", 0.8333, 0.8333, 0.5247], ["C", 0.6667, 1.0, 0.5247], ["C", 0.8333, 0.3333, 0.5247], ["C", 0.0, 0.6667, 0.5247], ["C", 0.0, 0.1667, 0.5247], ["Si", 0.1667, 0.5, 0.4838], ["Si", 0.3333, 0.8333, 0.4838], ["Si", 0.1667, 1.0, 0.4838], ["Si", 0.3333, 0.3333, 0.4838], ["Si", 0.5, 0.6667, 0.4838], ["Si", 0.5, 0.1667, 0.4838], ["Si", 0.6667, 0.5, 0.4838], ["Si", 0.8333, 0.8333, 0.4838], ["Si", 0.6667, 1.0, 0.4838], ["Si", 0.8333, 0.3333, 0.4838], ["Si", 0.0, 0.6667, 0.4838], ["Si", 0.0, 0.1667, 0.4838], ["C", 0.1667, 0.6667, 0.4701], ["C", 0.3333, 0.0, 0.4701], ["C", 0.1667, 0.1667, 0.4701], ["C", 0.3333, 0.5, 0.4701], ["C", 0.5, 0.8333, 0.4701], ["C", 0.5, 0.3333, 0.4701], ["C", 0.6667, 0.6667, 0.4701], ["C", 0.8333, 0.0, 0.4701], ["C", 0.6667, 0.1667, 0.4701], ["C", 0.8333, 0.5, 0.4701], ["C", 0.0, 0.8333, 0.4701], ["C", 0.0, 0.3333, 0.4701], ["Si", 0.1667, 0.6667, 0.4293], ["Si", 0.3333, 0.0, 0.4293], ["Si", 0.1667, 0.1667, 0.4293], ["Si", 0.3333, 0.5, 0.4293], ["Si", 0.5, 0.8333, 0.4293], ["Si", 0.5, 0.3333, 0.4293], ["Si", 0.6667, 0.6667, 0.4293], ["Si", 0.8333, 0.0, 0.4293], ["Si", 0.6667, 0.1667, 0.4293], ["Si", 0.8333, 0.5, 0.4293], ["Si", 0.0, 0.8333, 0.4293], ["Si", 0.0, 0.3333, 0.4293], ["C", 1.0, 0.5, 0.4158], ["C", 0.1667, 0.8333, 0.4158], ["C", 0.0, 0.0, 0.4158], ["C", 0.1667, 0.3333, 0.4158], ["C", 0.3333, 0.6667, 0.4158], ["C", 0.3333, 0.1667, 0.4158], ["C", 0.5, 0.5, 0.4158], ["C", 0.6667, 0.8333, 0.4158], ["C", 0.5, 1.0, 0.4158], ["C", 0.6667, 0.3333, 0.4158], ["C", 0.8333, 0.6667, 0.4158], ["C", 0.8333, 0.1667, 0.4158], ["Si", 1.0, 0.5, 0.3749], ["Si", 0.1667, 0.8333, 0.3749], ["Si", 0.0, 0.0, 0.3749], ["Si", 0.1667, 0.3333, 0.3749], ["Si", 0.3333, 0.6667, 0.3749], ["Si", 0.3333, 0.1667, 0.3749], ["Si", 0.5, 0.5, 0.3749], ["Si", 0.6667, 0.8333, 0.3749], ["Si", 0.5, 1.0, 0.3749], ["Si", 0.6667, 0.3333, 0.3749], ["Si", 0.8333, 0.6667, 0.3749], ["Si", 0.8333, 0.1667, 0.3749], ["C", 0.1667, 0.6667, 0.3612], ["C", 0.3333, 0.0, 0.3612], ["C", 0.1667, 0.1667, 0.3612], ["C", 0.3333, 0.5, 0.3612], ["C", 0.5, 0.8333, 0.3612], ["C", 0.5, 0.3333, 0.3612], ["C", 0.6667, 0.6667, 0.3612], ["C", 0.8333, 0.0, 0.3612], ["C", 0.6667, 0.1667, 0.3612], ["C", 0.8333, 0.5, 0.3612], ["C", 0.0, 0.8333, 0.3612], ["C", 0.0, 0.3333, 0.3612], ["H", 0.1667, 0.6667, 0.3381], ["H", 0.3333, 0.0, 0.3381], ["H", 0.1667, 0.1667, 0.3381], ["H", 0.3333, 0.5, 0.3381], ["H", 0.5, 0.8333, 0.3381], ["H", 0.5, 0.3333, 0.3381], ["H", 0.6667, 0.6667, 0.3381], ["H", 0.8333, 0.0, 0.3381], ["H", 0.6667, 0.1667, 0.3381], ["H", 0.8333, 0.5, 0.3381], ["H", 0.0, 0.8333, 0.3381], ["H", 0.0, 0.3333, 0.3381], ["Si", 0.998, 0.4987, 0.0003], ["Si", 0.1569, 0.8322, 0.9989], ["Si", 0.9975, 0.998, 0.0007], ["Si", 0.1623, 0.3337, 0.0012], ["Si", 0.3319, 0.6717, 0.0004], ["Si", 0.3278, 0.1639, 0.0015], ["Si", 0.4913, 0.497, 0.9975], ["Si", 0.664, 0.834, 0.9998], ["Si", 0.4992, 1.0, 0.0021], ["Si", 0.6604, 0.3273, 0.9987], ["Si", 0.8375, 0.674, 0.9976], ["Si", 0.8355, 0.1687, 0.002], ["C", 0.1635, 0.6678, 0.0128], ["C", 0.3305, 0.997, 0.0133], ["C", 0.1634, 0.1676, 0.0142], ["C", 0.3306, 0.5023, 0.0129], ["C", 0.4991, 0.8345, 0.0146], ["C", 0.4974, 0.3338, 0.0126], ["C", 0.6629, 0.6647, 0.011], ["C", 0.8303, 0.9988, 0.0136], ["C", 0.6654, 0.1662, 0.0139], ["C", 0.8286, 0.4989, 0.0112], ["C", 0.9974, 0.8339, 0.0152], ["C", 0.9987, 0.3349, 0.0157], ["Si", 0.1659, 0.6669, 0.0541], ["Si", 0.3324, 0.9989, 0.0545], ["Si", 0.1659, 0.1667, 0.0548], ["Si", 0.3332, 0.5006, 0.0542], ["Si", 0.5, 0.8336, 0.0551], ["Si", 0.5001, 0.3343, 0.054], ["Si", 0.6661, 0.6661, 0.0533], ["Si", 0.8328, 0.9993, 0.0546], ["Si", 0.6665, 0.1669, 0.0549], ["Si", 0.8322, 0.5, 0.0535], ["Si", 0.9995, 0.8331, 0.0548], ["Si", 0.0001, 0.3338, 0.0554], ["C", 0.1667, 0.5, 0.068], ["C", 0.3333, 0.8333, 0.068], ["C", 0.1667, 1.0, 0.068], ["C", 0.3333, 0.3333, 0.068], ["C", 0.5, 0.6667, 0.068], ["C", 0.5, 0.1667, 0.068], ["C", 0.6667, 0.5, 0.068], ["C", 0.8333, 0.8333, 0.068], ["C", 0.6667, 1.0, 0.068], ["C", 0.8333, 0.3333, 0.068], ["C", 0.0, 0.6667, 0.068], ["C", 0.0, 0.1667, 0.068], ["Si", 0.1667, 0.5, 0.1089], ["Si", 0.3333, 0.8333, 0.1089], ["Si", 0.1667, 1.0, 0.1089], ["Si", 0.3333, 0.3333, 0.1089], ["Si", 0.5, 0.6667, 0.1089], ["Si", 0.5, 0.1667, 0.1089], ["Si", 0.6667, 0.5, 0.1089], ["Si", 0.8333, 0.8333, 0.1089], ["Si", 0.6667, 1.0, 0.1089], ["Si", 0.8333, 0.3333, 0.1089], ["Si", 0.0, 0.6667, 0.1089], ["Si", 0.0, 0.1667, 0.1089], ["C", 0.1667, 0.6667, 0.1226], ["C", 0.3333, 0.0, 0.1226], ["C", 0.1667, 0.1667, 0.1226], ["C", 0.3333, 0.5, 0.1226], ["C", 0.5, 0.8333, 0.1226], ["C", 0.5, 0.3333, 0.1226], ["C", 0.6667, 0.6667, 0.1226], ["C", 0.8333, 0.0, 0.1226], ["C", 0.6667, 0.1667, 0.1226], ["C", 0.8333, 0.5, 0.1226], ["C", 0.0, 0.8333, 0.1226], ["C", 0.0, 0.3333, 0.1226], ["Si", 0.1667, 0.6667, 0.1634], ["Si", 0.3333, 0.0, 0.1634], ["Si", 0.1667, 0.1667, 0.1634], ["Si", 0.3333, 0.5, 0.1634], ["Si", 0.5, 0.8333, 0.1634], ["Si", 0.5, 0.3333, 0.1634], ["Si", 0.6667, 0.6667, 0.1634], ["Si", 0.8333, 0.0, 0.1634], ["Si", 0.6667, 0.1667, 0.1634], ["Si", 0.8333, 0.5, 0.1634], ["Si", 0.0, 0.8333, 0.1634], ["Si", 0.0, 0.3333, 0.1634], ["C", 1.0, 0.5, 0.1769], ["C", 0.1667, 0.8333, 0.1769], ["C", 0.0, 0.0, 0.1769], ["C", 0.1667, 0.3333, 0.1769], ["C", 0.3333, 0.6667, 0.1769], ["C", 0.3333, 0.1667, 0.1769], ["C", 0.5, 0.5, 0.1769], ["C", 0.6667, 0.8333, 0.1769], ["C", 0.5, 1.0, 0.1769], ["C", 0.6667, 0.3333, 0.1769], ["C", 0.8333, 0.6667, 0.1769], ["C", 0.8333, 0.1667, 0.1769], ["Si", 1.0, 0.5, 0.2178], ["Si", 0.1667, 0.8333, 0.2178], ["Si", 0.0, 0.0, 0.2178], ["Si", 0.1667, 0.3333, 0.2178], ["Si", 0.3333, 0.6667, 0.2178], ["Si", 0.3333, 0.1667, 0.2178], ["Si", 0.5, 0.5, 0.2178], ["Si", 0.6667, 0.8333, 0.2178], ["Si", 0.5, 1.0, 0.2178], ["Si", 0.6667, 0.3333, 0.2178], ["Si", 0.8333, 0.6667, 0.2178], ["Si", 0.8333, 0.1667, 0.2178], ["C", 0.1667, 0.6667, 0.2315], ["C", 0.3333, 0.0, 0.2315], ["C", 0.1667, 0.1667, 0.2315], ["C", 0.3333, 0.5, 0.2315], ["C", 0.5, 0.8333, 0.2315], ["C", 0.5, 0.3333, 0.2315], ["C", 0.6667, 0.6667, 0.2315], ["C", 0.8333, 0.0, 0.2315], ["C", 0.6667, 0.1667, 0.2315], ["C", 0.8333, 0.5, 0.2315], ["C", 0.0, 0.8333, 0.2315], ["C", 0.0, 0.3333, 0.2315], ["H", 0.1667, 0.6667, 0.2546], ["H", 0.3333, 0.0, 0.2546], ["H", 0.1667, 0.1667, 0.2546], ["H", 0.3333, 0.5, 0.2546], ["H", 0.5, 0.8333, 0.2546], ["H", 0.5, 0.3333, 0.2546], ["H", 0.6667, 0.6667, 0.2546], ["H", 0.8333, 0.0, 0.2546], ["H", 0.6667, 0.1667, 0.2546], ["H", 0.8333, 0.5, 0.2546], ["H", 0.0, 0.8333, 0.2546], ["H", 0.0, 0.3333, 0.2546], ["Si", 0.4016, 0.4391, 0.9291], ["B", 0.1403, 0.3206, 0.8424], ["O", 0.9856, 0.1942, 0.6691], ["O", 0.7427, 0.4557, 0.7181], ["O", 0.6792, 0.7972, 0.8856], ["O", 0.0233, 0.0341, 0.6288], ["O", 0.2479, 0.618, 0.7862], ["O", 0.5344, 0.2369, 0.7469], ["O", 0.6923, 0.144, 0.9208], ["O", 0.069, 0.606, 0.8277], ["Si", 0.7628, 0.3693, 0.8673], ["Si", 0.8386, 0.1895, 0.9023], ["O", 0.6993, 0.3637, 0.8353], ["Si", 0.2695, 0.5346, 0.8843], ["O", 0.8318, 0.2131, 0.74], ["O", 0.0553, 0.4838, 0.7261], ["Si", 0.5766, 0.1522, 0.941], ["O", 0.355, 0.7066, 0.9651], ["O", 0.6871, 0.3642, 0.6291], ["O", 0.8685, 0.0583, 0.9004], ["O", 0.5695, 0.4978, 0.7522], ["B", 0.2099, 0.9103, 0.8592], ["O", 0.4352, 0.2468, 0.8145], ["O", 0.9852, 0.9452, 0.8065], ["O", 0.8953, 0.9438, 0.6962], ["O", 0.4759, 0.3494, 0.7018], ["O", 0.4883, 0.6588, 0.7841], ["Si", 0.2537, 0.9139, 0.7037], ["O", 0.6786, 0.915, 0.7252], ["O", 0.9954, 0.9886, 0.966], ["O", 0.2261, 0.3119, 0.718], ["Si", 0.5793, 0.3852, 0.7301], ["O", 0.1228, 0.5089, 0.6712], ["O", 0.367, 0.0419, 0.7855], ["O", 0.5845, 0.0296, 0.7634], ["O", 0.8912, 0.8269, 0.9179], ["O", 0.8137, 0.6927, 0.6284], ["B", 0.4265, 0.1157, 0.8106], ["O", 0.819, 0.1589, 0.6258], ["O", 0.3133, 0.517, 0.9173], ["O", 0.3381, 0.9171, 0.8656], ["Si", 0.2966, 0.578, 0.6636], ["O", 0.123, 0.3974, 0.821], ["O", 0.2282, 0.1948, 0.6699], ["O", 0.3255, 0.5136, 0.749], ["O", 0.2007, 0.0151, 0.8441], ["Si", 0.5393, 0.8137, 0.883], ["O", 0.6068, 0.5242, 0.8089], ["O", 0.8148, 0.0117, 0.7756], ["Si", 0.0548, 0.6263, 0.8623], ["O", 0.3581, 0.4711, 0.6704], ["O", 0.5371, 0.5451, 0.6284], ["O", 0.3202, 0.1526, 0.9672], ["Si", 0.8266, 0.1641, 0.6605], ["O", 0.8067, 0.2971, 0.6707], ["O", 0.9775, 0.3205, 0.9188], ["O", 0.1429, 0.3337, 0.9657], ["O", 0.851, 0.5585, 0.6731], ["Si", 0.048, 0.0137, 0.8378], ["Si", 0.9747, 0.8838, 0.7168], ["B", 0.3514, 0.5966, 0.7734], ["O", 0.8176, 0.2538, 0.872], ["O", 0.8912, 0.5308, 0.8729], ["B", 0.5672, 0.4238, 0.8874], ["O", 0.4121, 0.666, 0.8694], ["O", 0.5706, 0.9503, 0.8624], ["O", 0.0883, 0.7888, 0.8673], ["Si", 0.342, 0.9985, 0.6406], ["O", 0.4841, 0.0, 0.6269], ["O", 0.1395, 0.9685, 0.7061], ["Si", 0.9777, 0.3572, 0.751], ["O", 0.4971, 0.0691, 0.8288], ["O", 0.6374, 0.2866, 0.9636], ["O", 0.3355, 0.6537, 0.6316], ["O", 0.8657, 0.706, 0.9635], ["O", 0.1663, 0.3203, 0.627], ["O", 0.3485, 0.9843, 0.6748], ["O", 0.1943, 0.8586, 0.6279], ["Si", 0.5004, 0.8341, 0.95], ["Si", 0.7294, 0.0424, 0.7502], ["O", 0.9855, 0.9342, 0.7499], ["O", 0.6707, 0.8328, 0.6255], ["Si", 0.727, 0.8953, 0.6927], ["B", 0.2186, 0.3774, 0.7423], ["Si", 0.0986, 0.5136, 0.8037], ["O", 0.134, 0.8339, 0.9644], ["O", 0.1467, 0.9811, 0.9237], ["Si", 0.2906, 0.1221, 0.933], ["O", 0.4604, 0.4819, 0.9624], ["O", 0.9667, 0.4942, 0.6282], ["Si", 0.0043, 0.8624, 0.9457], ["O", 0.3385, 0.6745, 0.6942], ["O", 0.9323, 0.9214, 0.8622], ["Si", 0.4602, 0.0688, 0.7562], ["O", 0.1466, 0.74, 0.7041], ["O", 0.7633, 0.7428, 0.7772], ["O", 0.4942, 0.839, 0.9159], ["O", 0.3609, 0.9637, 0.7308], ["Si", 0.8295, 0.4317, 0.6508], ["O", 0.0961, 0.3079, 0.7587], ["O", 0.642, 0.3503, 0.8912], ["O", 0.5469, 0.4911, 0.9102], ["Si", 0.3264, 0.334, 0.6902], ["Si", 0.8499, 0.9005, 0.8924], ["Si", 0.1608, 0.598, 0.7019], ["Si", 0.5635, 0.3901, 0.8297], ["Si", 0.9993, 0.3332, 0.953], ["O", 0.4359, 0.1178, 0.9228], ["Si", 0.6057, 0.6044, 0.7796], ["O", 0.2118, 0.3828, 0.8675], ["O", 0.7068, 0.0108, 0.6736], ["O", 0.6588, 0.7355, 0.6756], ["Si", 0.8875, 0.91, 0.778], ["O", 0.0837, 0.1776, 0.8382], ["O", 0.9642, 0.4341, 0.7805], ["B", 0.4688, 0.9814, 0.8519], ["O", 0.3452, 0.143, 0.627], ["O", 0.8839, 0.7087, 0.7142], ["O", 0.2992, 0.2691, 0.9216], ["O", 0.8572, 0.1904, 0.967], ["B", 0.8271, 0.5758, 0.7017], ["O", 0.0024, 0.4785, 0.9651], ["O", 0.5168, 0.429, 0.8605], ["O", 0.1489, 0.5828, 0.8828], ["Si", 0.1009, 0.1804, 0.649], ["O", 0.6424, 0.8398, 0.9642], ["O", 0.5147, 0.9965, 0.9636], ["Si", 0.671, 0.6973, 0.6417]]}, "structure_after_r2scan": {"lattice_angstrom": [[9.228, 5.328, 0.0], [-9.228, 5.328, 0.0], [0.0, 0.0, 46.237]], "sites_fractional": [["Si", 0.9947, 0.4993, 0.5933], ["Si", 0.1701, 0.8355, 0.5925], ["Si", 0.0053, 0.0059, 0.5931], ["Si", 0.1683, 0.3317, 0.592], ["Si", 0.334, 0.6636, 0.5954], ["Si", 0.3374, 0.1644, 0.5919], ["Si", 0.5067, 0.5072, 0.5931], ["Si", 0.6688, 0.8365, 0.5905], ["Si", 0.5007, 0.0008, 0.5915], ["Si", 0.6704, 0.3394, 0.5935], ["Si", 0.8322, 0.673, 0.5928], ["Si", 0.8322, 0.166, 0.5914], ["C", 0.1671, 0.6651, 0.5812], ["C", 0.3347, 0.9993, 0.5773], ["C", 0.1712, 0.1677, 0.5786], ["C", 0.3355, 0.5008, 0.5802], ["C", 0.4984, 0.8321, 0.5797], ["C", 0.5023, 0.3365, 0.5805], ["C", 0.6682, 0.6699, 0.5773], ["C", 0.837, 0.0023, 0.5786], ["C", 0.6671, 0.17, 0.5792], ["C", 0.8335, 0.5055, 0.579], ["C", 0.0025, 0.8365, 0.5803], ["C", 0.0009, 0.3349, 0.5795], ["Si", 0.167, 0.6661, 0.5391], ["Si", 0.3333, 0.9997, 0.5376], ["Si", 0.1675, 0.1664, 0.5381], ["Si", 0.334, 0.5005, 0.5388], ["Si", 0.4987, 0.8323, 0.5385], ["Si", 0.5005, 0.3341, 0.5388], ["Si", 0.6669, 0.6667, 0.5376], ["Si", 0.8344, 0.0003, 0.538], ["Si", 0.6664, 0.1675, 0.5383], ["Si", 0.8331, 0.5011, 0.5384], ["Si", 0.0003, 0.8339, 0.5387], ["Si", 0.0001, 0.3337, 0.5385], ["C", 0.1667, 0.5, 0.5247], ["C", 0.3333, 0.8333, 0.5247], ["C", 0.1667, 1.0, 0.5247], ["C", 0.3333, 0.3333, 0.5247], ["C", 0.5, 0.6667, 0.5247], ["C", 0.5, 0.1667, 0.5247], ["C", 0.6667, 0.5, 0.5247], ["C", 0.8333, 0.8333, 0.5247], ["C", 0.6667, 1.0, 0.5247], ["C", 0.8333, 0.3333, 0.5247], ["C", 0.0, 0.6667, 0.5247], ["C", 0.0, 0.1667, 0.5247], ["Si", 0.1667, 0.5, 0.4838], ["Si", 0.3333, 0.8333, 0.4838], ["Si", 0.1667, 1.0, 0.4838], ["Si", 0.3333, 0.3333, 0.4838], ["Si", 0.5, 0.6667, 0.4838], ["Si", 0.5, 0.1667, 0.4838], ["Si", 0.6667, 0.5, 0.4838], ["Si", 0.8333, 0.8333, 0.4838], ["Si", 0.6667, 1.0, 0.4838], ["Si", 0.8333, 0.3333, 0.4838], ["Si", 0.0, 0.6667, 0.4838], ["Si", 0.0, 0.1667, 0.4838], ["C", 0.1667, 0.6667, 0.4701], ["C", 0.3333, 0.0, 0.4701], ["C", 0.1667, 0.1667, 0.4701], ["C", 0.3333, 0.5, 0.4701], ["C", 0.5, 0.8333, 0.4701], ["C", 0.5, 0.3333, 0.4701], ["C", 0.6667, 0.6667, 0.4701], ["C", 0.8333, 0.0, 0.4701], ["C", 0.6667, 0.1667, 0.4701], ["C", 0.8333, 0.5, 0.4701], ["C", 0.0, 0.8333, 0.4701], ["C", 0.0, 0.3333, 0.4701], ["Si", 0.1667, 0.6667, 0.4293], ["Si", 0.3333, 0.0, 0.4293], ["Si", 0.1667, 0.1667, 0.4293], ["Si", 0.3333, 0.5, 0.4293], ["Si", 0.5, 0.8333, 0.4293], ["Si", 0.5, 0.3333, 0.4293], ["Si", 0.6667, 0.6667, 0.4293], ["Si", 0.8333, 0.0, 0.4293], ["Si", 0.6667, 0.1667, 0.4293], ["Si", 0.8333, 0.5, 0.4293], ["Si", 0.0, 0.8333, 0.4293], ["Si", 0.0, 0.3333, 0.4293], ["C", 1.0, 0.5, 0.4158], ["C", 0.1667, 0.8333, 0.4158], ["C", 0.0, 0.0, 0.4158], ["C", 0.1667, 0.3333, 0.4158], ["C", 0.3333, 0.6667, 0.4158], ["C", 0.3333, 0.1667, 0.4158], ["C", 0.5, 0.5, 0.4158], ["C", 0.6667, 0.8333, 0.4158], ["C", 0.5, 1.0, 0.4158], ["C", 0.6667, 0.3333, 0.4158], ["C", 0.8333, 0.6667, 0.4158], ["C", 0.8333, 0.1667, 0.4158], ["Si", 1.0, 0.5, 0.3749], ["Si", 0.1667, 0.8333, 0.3749], ["Si", 0.0, 0.0, 0.3749], ["Si", 0.1667, 0.3333, 0.3749], ["Si", 0.3333, 0.6667, 0.3749], ["Si", 0.3333, 0.1667, 0.3749], ["Si", 0.5, 0.5, 0.3749], ["Si", 0.6667, 0.8333, 0.3749], ["Si", 0.5, 1.0, 0.3749], ["Si", 0.6667, 0.3333, 0.3749], ["Si", 0.8333, 0.6667, 0.3749], ["Si", 0.8333, 0.1667, 0.3749], ["C", 0.1667, 0.6667, 0.3612], ["C", 0.3333, 0.0, 0.3612], ["C", 0.1667, 0.1667, 0.3612], ["C", 0.3333, 0.5, 0.3612], ["C", 0.5, 0.8333, 0.3612], ["C", 0.5, 0.3333, 0.3612], ["C", 0.6667, 0.6667, 0.3612], ["C", 0.8333, 0.0, 0.3612], ["C", 0.6667, 0.1667, 0.3612], ["C", 0.8333, 0.5, 0.3612], ["C", 0.0, 0.8333, 0.3612], ["C", 0.0, 0.3333, 0.3612], ["H", 0.1667, 0.6667, 0.3381], ["H", 0.3333, 0.0, 0.3381], ["H", 0.1667, 0.1667, 0.3381], ["H", 0.3333, 0.5, 0.3381], ["H", 0.5, 0.8333, 0.3381], ["H", 0.5, 0.3333, 0.3381], ["H", 0.6667, 0.6667, 0.3381], ["H", 0.8333, 0.0, 0.3381], ["H", 0.6667, 0.1667, 0.3381], ["H", 0.8333, 0.5, 0.3381], ["H", 0.0, 0.8333, 0.3381], ["H", 0.0, 0.3333, 0.3381], ["Si", 0.9984, 0.497, 0.0001], ["Si", 0.1577, 0.83, 0.9992], ["Si", 0.9978, 0.996, 0.0006], ["Si", 0.1633, 0.3318, 0.0013], ["Si", 0.3321, 0.6693, 0.0004], ["Si", 0.3283, 0.1619, 0.0014], ["Si", 0.4925, 0.4949, 0.9976], ["Si", 0.6644, 0.8319, 0.9998], ["Si", 0.4994, 0.9979, 0.0023], ["Si", 0.6611, 0.325, 0.9986], ["Si", 0.8376, 0.6713, 0.9979], ["Si", 0.8359, 0.1666, 0.0021], ["C", 0.1639, 0.6657, 0.0128], ["C", 0.331, 0.9954, 0.0134], ["C", 0.164, 0.1656, 0.014], ["C", 0.3316, 0.5006, 0.0128], ["C", 0.4993, 0.8327, 0.0146], ["C", 0.498, 0.3317, 0.0124], ["C", 0.6634, 0.6629, 0.0111], ["C", 0.8309, 0.9971, 0.0135], ["C", 0.6659, 0.1642, 0.0139], ["C", 0.829, 0.4969, 0.0111], ["C", 0.9977, 0.8322, 0.0153], ["C", 0.9994, 0.3333, 0.0157], ["Si", 0.1659, 0.6664, 0.0541], ["Si", 0.3324, 0.9984, 0.0545], ["Si", 0.1658, 0.1663, 0.0546], ["Si", 0.3332, 0.5003, 0.0541], ["Si", 0.5, 0.8333, 0.055], ["Si", 0.5002, 0.3339, 0.0539], ["Si", 0.6662, 0.6657, 0.0533], ["Si", 0.8328, 0.9989, 0.0545], ["Si", 0.6666, 0.1664, 0.0548], ["Si", 0.8322, 0.4995, 0.0534], ["Si", 0.9995, 0.8329, 0.0548], ["Si", 0.0002, 0.3336, 0.0553], ["C", 0.1667, 0.5, 0.068], ["C", 0.3333, 0.8333, 0.068], ["C", 0.1667, 1.0, 0.068], ["C", 0.3333, 0.3333, 0.068], ["C", 0.5, 0.6667, 0.068], ["C", 0.5, 0.1667, 0.068], ["C", 0.6667, 0.5, 0.068], ["C", 0.8333, 0.8333, 0.068], ["C", 0.6667, 1.0, 0.068], ["C", 0.8333, 0.3333, 0.068], ["C", 0.0, 0.6667, 0.068], ["C", 0.0, 0.1667, 0.068], ["Si", 0.1667, 0.5, 0.1089], ["Si", 0.3333, 0.8333, 0.1089], ["Si", 0.1667, 1.0, 0.1089], ["Si", 0.3333, 0.3333, 0.1089], ["Si", 0.5, 0.6667, 0.1089], ["Si", 0.5, 0.1667, 0.1089], ["Si", 0.6667, 0.5, 0.1089], ["Si", 0.8333, 0.8333, 0.1089], ["Si", 0.6667, 1.0, 0.1089], ["Si", 0.8333, 0.3333, 0.1089], ["Si", 0.0, 0.6667, 0.1089], ["Si", 0.0, 0.1667, 0.1089], ["C", 0.1667, 0.6667, 0.1226], ["C", 0.3333, 0.0, 0.1226], ["C", 0.1667, 0.1667, 0.1226], ["C", 0.3333, 0.5, 0.1226], ["C", 0.5, 0.8333, 0.1226], ["C", 0.5, 0.3333, 0.1226], ["C", 0.6667, 0.6667, 0.1226], ["C", 0.8333, 0.0, 0.1226], ["C", 0.6667, 0.1667, 0.1226], ["C", 0.8333, 0.5, 0.1226], ["C", 0.0, 0.8333, 0.1226], ["C", 0.0, 0.3333, 0.1226], ["Si", 0.1667, 0.6667, 0.1634], ["Si", 0.3333, 0.0, 0.1634], ["Si", 0.1667, 0.1667, 0.1634], ["Si", 0.3333, 0.5, 0.1634], ["Si", 0.5, 0.8333, 0.1634], ["Si", 0.5, 0.3333, 0.1634], ["Si", 0.6667, 0.6667, 0.1634], ["Si", 0.8333, 0.0, 0.1634], ["Si", 0.6667, 0.1667, 0.1634], ["Si", 0.8333, 0.5, 0.1634], ["Si", 0.0, 0.8333, 0.1634], ["Si", 0.0, 0.3333, 0.1634], ["C", 1.0, 0.5, 0.1769], ["C", 0.1667, 0.8333, 0.1769], ["C", 0.0, 0.0, 0.1769], ["C", 0.1667, 0.3333, 0.1769], ["C", 0.3333, 0.6667, 0.1769], ["C", 0.3333, 0.1667, 0.1769], ["C", 0.5, 0.5, 0.1769], ["C", 0.6667, 0.8333, 0.1769], ["C", 0.5, 1.0, 0.1769], ["C", 0.6667, 0.3333, 0.1769], ["C", 0.8333, 0.6667, 0.1769], ["C", 0.8333, 0.1667, 0.1769], ["Si", 1.0, 0.5, 0.2178], ["Si", 0.1667, 0.8333, 0.2178], ["Si", 0.0, 0.0, 0.2178], ["Si", 0.1667, 0.3333, 0.2178], ["Si", 0.3333, 0.6667, 0.2178], ["Si", 0.3333, 0.1667, 0.2178], ["Si", 0.5, 0.5, 0.2178], ["Si", 0.6667, 0.8333, 0.2178], ["Si", 0.5, 1.0, 0.2178], ["Si", 0.6667, 0.3333, 0.2178], ["Si", 0.8333, 0.6667, 0.2178], ["Si", 0.8333, 0.1667, 0.2178], ["C", 0.1667, 0.6667, 0.2315], ["C", 0.3333, 0.0, 0.2315], ["C", 0.1667, 0.1667, 0.2315], ["C", 0.3333, 0.5, 0.2315], ["C", 0.5, 0.8333, 0.2315], ["C", 0.5, 0.3333, 0.2315], ["C", 0.6667, 0.6667, 0.2315], ["C", 0.8333, 0.0, 0.2315], ["C", 0.6667, 0.1667, 0.2315], ["C", 0.8333, 0.5, 0.2315], ["C", 0.0, 0.8333, 0.2315], ["C", 0.0, 0.3333, 0.2315], ["H", 0.1667, 0.6667, 0.2546], ["H", 0.3333, 0.0, 0.2546], ["H", 0.1667, 0.1667, 0.2546], ["H", 0.3333, 0.5, 0.2546], ["H", 0.5, 0.8333, 0.2546], ["H", 0.5, 0.3333, 0.2546], ["H", 0.6667, 0.6667, 0.2546], ["H", 0.8333, 0.0, 0.2546], ["H", 0.6667, 0.1667, 0.2546], ["H", 0.8333, 0.5, 0.2546], ["H", 0.0, 0.8333, 0.2546], ["H", 0.0, 0.3333, 0.2546], ["Si", 0.4081, 0.4332, 0.929], ["B", 0.1469, 0.3102, 0.8425], ["O", 0.986, 0.1878, 0.6693], ["O", 0.7479, 0.4461, 0.7178], ["O", 0.6798, 0.7873, 0.8863], ["O", 0.0227, 0.0298, 0.6286], ["O", 0.2582, 0.6084, 0.7863], ["O", 0.5353, 0.2214, 0.7444], ["O", 0.6945, 0.1361, 0.921], ["O", 0.0817, 0.6004, 0.8273], ["Si", 0.7673, 0.3546, 0.867], ["Si", 0.8421, 0.1798, 0.903], ["O", 0.6954, 0.3349, 0.8355], ["Si", 0.2751, 0.5256, 0.8839], ["O", 0.8408, 0.2012, 0.741], ["O", 0.0619, 0.4729, 0.7262], ["Si", 0.5801, 0.1485, 0.941], ["O", 0.3547, 0.7034, 0.9651], ["O", 0.6863, 0.3597, 0.629], ["O", 0.8706, 0.0476, 0.9014], ["O", 0.5724, 0.4825, 0.7517], ["B", 0.2141, 0.9025, 0.8606], ["O", 0.432, 0.2253, 0.8158], ["O", 0.9871, 0.9332, 0.8068], ["O", 0.899, 0.9354, 0.6955], ["O", 0.4825, 0.3431, 0.7001], ["O", 0.4946, 0.6392, 0.7851], ["Si", 0.2536, 0.9013, 0.7033], ["O", 0.6843, 0.9055, 0.7255], ["O", 0.9957, 0.9839, 0.9658], ["O", 0.2349, 0.304, 0.7179], ["Si", 0.5828, 0.3731, 0.7289], ["O", 0.1236, 0.4968, 0.6709], ["O", 0.3662, 0.0321, 0.7835], ["O", 0.5877, 0.0205, 0.763], ["O", 0.8953, 0.8172, 0.9178], ["O", 0.8144, 0.6896, 0.6282], ["B", 0.4232, 0.0956, 0.8096], ["O", 0.819, 0.1534, 0.626], ["O", 0.3229, 0.5133, 0.9168], ["O", 0.3459, 0.9202, 0.8682], ["Si", 0.2976, 0.5692, 0.663], ["O", 0.1312, 0.3873, 0.8209], ["O", 0.2276, 0.1868, 0.6697], ["O", 0.3345, 0.508, 0.7483], ["O", 0.2, 0.0022, 0.8447], ["Si", 0.5415, 0.8065, 0.8834], ["O", 0.6127, 0.5, 0.8081], ["O", 0.81, 0.9928, 0.7768], ["Si", 0.0599, 0.6151, 0.8618], ["O", 0.3605, 0.4634, 0.6698], ["O", 0.5378, 0.5419, 0.6281], ["O", 0.3214, 0.1477, 0.9671], ["Si", 0.8274, 0.1584, 0.6606], ["O", 0.8062, 0.2912, 0.6705], ["O", 0.9806, 0.313, 0.919], ["O", 0.1446, 0.3316, 0.9658], ["O", 0.8509, 0.5528, 0.6728], ["Si", 0.0484, 0.0019, 0.8382], ["Si", 0.9758, 0.8749, 0.7169], ["B", 0.3605, 0.5853, 0.7735], ["O", 0.8246, 0.2418, 0.8722], ["O", 0.8935, 0.5186, 0.8703], ["B", 0.5743, 0.4116, 0.8875], ["O", 0.4144, 0.6607, 0.8689], ["O", 0.5739, 0.9431, 0.8628], ["O", 0.0953, 0.7769, 0.8681], ["Si", 0.3413, 0.9948, 0.6404], ["O", 0.4837, 0.9969, 0.6269], ["O", 0.142, 0.9583, 0.707], ["Si", 0.9866, 0.3471, 0.7513], ["O", 0.4865, 0.0375, 0.8266], ["O", 0.6399, 0.2832, 0.9634], ["O", 0.3354, 0.6484, 0.6314], ["O", 0.8673, 0.7015, 0.9638], ["O", 0.1666, 0.3158, 0.6271], ["O", 0.3472, 0.9772, 0.6746], ["O", 0.1939, 0.8552, 0.6277], ["Si", 0.5003, 0.8298, 0.9502], ["Si", 0.7333, 0.031, 0.7508], ["O", 0.9836, 0.925, 0.7499], ["O", 0.6706, 0.8286, 0.6256], ["Si", 0.7305, 0.8884, 0.6927], ["B", 0.2284, 0.3711, 0.742], ["Si", 0.1089, 0.505, 0.8037], ["O", 0.1346, 0.8286, 0.9646], ["O", 0.1493, 0.9759, 0.9238], ["Si", 0.293, 0.1173, 0.933], ["O", 0.4645, 0.4789, 0.9623], ["O", 0.9662, 0.4895, 0.6282], ["Si", 0.0063, 0.8568, 0.9461], ["O", 0.3396, 0.6653, 0.6937], ["O", 0.9313, 0.9096, 0.8624], ["Si", 0.4617, 0.0551, 0.7548], ["O", 0.145, 0.7274, 0.7032], ["O", 0.7691, 0.7256, 0.7776], ["O", 0.4955, 0.8323, 0.9161], ["O", 0.3629, 0.9448, 0.73], ["Si", 0.8284, 0.4256, 0.6504], ["O", 0.1072, 0.3009, 0.7589], ["O", 0.6513, 0.3406, 0.8916], ["O", 0.5525, 0.4781, 0.9103], ["Si", 0.3309, 0.3264, 0.6895], ["Si", 0.8509, 0.89, 0.8928], ["Si", 0.1624, 0.587, 0.7014], ["Si", 0.5646, 0.3686, 0.8298], ["Si", 0.0007, 0.3299, 0.9533], ["O", 0.4395, 0.1149, 0.9228], ["Si", 0.612, 0.5859, 0.7797], ["O", 0.2222, 0.3744, 0.8671], ["O", 0.7095, 0.0053, 0.6743], ["O", 0.6602, 0.7295, 0.6755], ["Si", 0.8875, 0.8952, 0.7785], ["O", 0.0855, 0.1662, 0.8389], ["O", 0.9739, 0.4253, 0.7807], ["B", 0.4697, 0.9705, 0.8522], ["O", 0.3453, 0.1397, 0.6269], ["O", 0.885, 0.6998, 0.7145], ["O", 0.3013, 0.264, 0.9216], ["O", 0.8587, 0.1876, 0.9671], ["B", 0.8293, 0.568, 0.7016], ["O", 0.0027, 0.475, 0.965], ["O", 0.5233, 0.4147, 0.8605], ["O", 0.1487, 0.5659, 0.8825], ["Si", 0.1011, 0.1751, 0.6489], ["O", 0.6422, 0.8358, 0.9643], ["O", 0.5156, 0.9927, 0.9635], ["Si", 0.6718, 0.693, 0.6414]]}, "definitions": "The barrier for holes is the channel's valence edge less the insulator's, and that for electrons is the insulator's conduction edge less the channel's. By our own rule, the glass's valence edge passes over one filled level for every 20 anions, which in oxides usually puts it 0.2 to 0.7 eV under the highest, and with nitrogen can put it further. Its conduction edge passes over up to as many empty levels that are spread over fewer than ten atoms.", "run_times": ["r²SCAN and HSE06 on the channel's crystal (8 atoms): 8 s on 16 vCPUs (Intel Xeon).", "melt, quench and vibrations of the glass with PET-MAD, 6 runs (116 atoms): 1,017 to 2,958 s each on 4 vCPUs (AMD EPYC, Intel Xeon).", "r²SCAN relaxation of the glass in the DFT code, 6 runs (116 atoms): 87 to 425 s each on 16 vCPUs (AMD EPYC, Intel Xeon).", "levels of the glass in the DFT code, once with HSE06 and twice with dielectric-dependent PBE0, 6 runs (116 atoms): 215 to 599 s each on 16 vCPUs (AMD EPYC, Intel Xeon).", "melt and quench of the insulator on the channel with PET-MAD, 10 runs (296 atoms): 900 to 2,930 s each on 16 vCPUs (AMD EPYC, Intel Xeon).", "r²SCAN relaxation of the stack in the DFT code, 10 runs (392 atoms): 201 to 431 s each on 16 vCPUs (Intel Xeon)."]}